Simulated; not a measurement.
{"formula": "DyMoO4Br", "space_group": "P-1", "property": "orbital make-up of the electronic states", "method": {"name": "r²SCAN, with Löwdin's projections of the states", "program": "our DFT code", "known_error": "In our tests on 61 crystals, our DFT code and VASP agreed within 0.05 eV on a centre and 1 point on a share nine times in ten, but another choice of orbitals often changes a share by 10 to 60% of itself, and typically moves a centre by 0.1 eV, or by 0.3 for an early metal's d and 0.7 for a metal's p."}, "notes": ["Our DFT code projects the states on free atoms' orbitals, made orthogonal by Löwdin's method, and our own script averages over energy, so counts and shares are approximate.", "A shell's centre is the mean energy of the middle 80% of its filled states, over all its element's atoms, and its marks are the means around their 10% and 90% points. Its count includes its share of the bonds, so a formally empty shell has one too.", "What a shell has below the lowest energy that is counted, as in the 2s bands of N, O and F, is left out, so its count can be short.", "Energies are from the valence-band top, and states are counted down to −12 eV. A shell may have gaps between its marks, so its centre is a mean and needn't be a level. Weight in a distant band can pull a mark far out, and the centre too.", "The shares of the highest filled and the lowest empty state are means over any states that are degenerate with them. Those within 0.3 eV can differ, since a flatter band nearby can outweigh that state.", "The rest of the states lies in shells that aren't named, such as most elements' outer s, or in no orbital, as between the atoms. Most metals' empty p shells aren't projected on, so their neighbours' counts and shares take in part of that weight.", "The d shell of Dy is wide enough to take in part of the neighbours' states, so its weight in the filled states can be too high.", "These states are calculated without spin–orbit coupling, which would split Br 4p.", "The remaining notes are on the crystal's structure and ground state.", "Dy is calculated as trivalent, with its 4f electrons held in the core, so their moment and levels are left out. Its PAW file is pslibrary's, regenerated with an added f projector that was set by agreement with VASP.", "The gap in r²SCAN is usually too narrow, but the 4f levels that are left out, above all Pr's and Tb's, can really lie inside a wide gap, and make the real one narrower still."], "caution": "The crystal's structure or ground state is in some doubt; see the notes after the results.", "structure": {"cell": {"a": 6.895, "b": 7.209, "c": 10.859, "alpha": 103.78, "beta": 107.73, "gamma": 94.25}, "sites": [["Dy", "2i", 0.1171, 0.3406, 0.2334], ["Dy", "2i", 0.157, 0.1112, 0.7321], ["Mo", "2i", 0.2279, 0.8151, 0.1335], ["Mo", "2i", 0.2723, 0.5898, 0.6269], ["O", "2i", 0.0956, 0.0127, 0.1814], ["O", "2i", 0.134, 0.639, 0.1997], ["O", "2i", 0.1563, 0.7855, 0.702], ["O", "2i", 0.1611, 0.7326, 0.9589], ["O", "2i", 0.1679, 0.5065, 0.4503], ["O", "2i", 0.2246, 0.4043, 0.6983], ["O", "2i", 0.462, 0.3462, 0.3311], ["O", "2i", 0.5046, 0.1205, 0.7946], ["Br", "2i", 0.2391, 0.0005, 0.4799], ["Br", "2i", 0.3136, 0.284, 0.0195]], "relaxed_in": "r²SCAN", "starting_structure": "a calculated one from the Materials Project"}, "values": {"filled_shells": {"Dy 5d": {"electrons_per_atom": 1.2, "centre_eV": -3.89, "lower_mark_eV": -5.9, "upper_mark_eV": -1.5}, "Mo 4d": {"electrons_per_atom": 3.4, "centre_eV": -5.42, "lower_mark_eV": -6.1, "upper_mark_eV": -4.4}, "O 2p": {"electrons_per_atom": 4.7, "centre_eV": -3.75, "lower_mark_eV": -5.8, "upper_mark_eV": -2.1}, "Br 4p": {"electrons_per_atom": 5.4, "centre_eV": -1.35, "lower_mark_eV": -3.0, "upper_mark_eV": -0.7}}, "shares_within_0.3_eV_of_the_valence_band_top_percent": {"Br 4p": 92, "Dy 5d": 4, "O 2p": 1, "the rest": 2}, "shares_within_0.3_eV_of_the_conduction_band_bottom_percent": {"Mo 4d": 54, "O 2p": 26, "Dy 5d": 15, "Br 4p": 1, "the rest": 4}, "shares_of_the_highest_filled_state_percent": {"Br 4p": 93, "Dy 5d": 4, "O 2p": 2, "the rest": 1}, "shares_of_the_lowest_empty_state_percent": {"Mo 4d": 53, "O 2p": 22, "Dy 5d": 20, "Br 4p": 2, "the rest": 3}}, "ground_state": {"method": "r²SCAN", "program": "our DFT code", "energy_above_hull_meV_per_atom": 0, "magnetic_order_without_4f_moments": "none"}, "notes_on_the_results": {"notes": ["The remaining notes are on the crystal's structure and ground state.", "Learned potentials relaxed some other structures of this formula and put them higher, and DFT didn't calculate them, so one may still be lower."]}, "run_times": {"this_property": ["Our DFT code, r²SCAN single point with density of states (28 atoms, 48 k-points, 432-point k-mesh for the density of states): 1.7 min on 16 vCPUs (AMD EPYC)."]}}